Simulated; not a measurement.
{"formula": "LiTlZnSe2", "space_group": "C2/m", "property": "orbital make-up of the electronic states", "method": {"name": "r²SCAN, with Löwdin's projections of the states", "program": "our DFT code", "known_error": "In our tests on 61 crystals, our DFT code and VASP agreed within 0.05 eV on a centre and 1 point on a share nine times in ten, but another choice of orbitals often changes a share by 10 to 60% of itself, and typically moves a centre by 0.1 eV, or by 0.3 for an early metal's d and 0.7 for a metal's p."}, "notes": ["Our DFT code projects the states on free atoms' orbitals, made orthogonal by Löwdin's method, and our own script averages over energy, so counts and shares are approximate.", "A shell's centre is the mean energy of the middle 80% of its filled states, over all its element's atoms, and its marks are the means around their 10% and 90% points. Its count includes its share of the bonds, so a formally empty shell has one too.", "In our tests against measurement (in arXiv:1505.05245 and arXiv:2007.11150), r²SCAN put the d states of Zn and Cd 1.6 to 3.2 eV too high.", "Energies are from the valence-band top, and states are counted down to −17 eV. A shell may have gaps between its marks, so its centre is a mean and needn't be a level. Weight in a distant band can pull a mark far out, and the centre too.", "The shares of the highest filled and the lowest empty state are means over any states that are degenerate with them. Those within 0.3 eV can differ, since a flatter band nearby can outweigh that state.", "The rest of the states lies in shells that aren't named, such as most elements' outer s, or in no orbital, as between the atoms. Most metals' empty p shells aren't projected on, so their neighbours' counts and shares take in part of that weight.", "These states are calculated without spin–orbit coupling, which would split Se 4p and Tl 6p.", "The remaining notes are on the crystal's structure and ground state.", "The gap in r²SCAN is typically 20 to 30% too narrow, by our tests.", "With spin–orbit coupling a gap in r²SCAN is usually too narrow, so it needn't be nearer the real one than the gap without."], "structure": {"cell": {"a": 13.571, "b": 4.16, "c": 10.59, "beta": 126.17}, "sites": [["Li", "4i", 0.1434, 0, 0.4246], ["Tl", "4i", 0.3296, 0, 0.8732], ["Zn", "4i", 0.4534, 0, 0.3195], ["Se", "4i", 0.0751, 0, 0.828], ["Se", "4i", 0.3331, 0, 0.4259]], "relaxed_in": "r²SCAN", "starting_structure": "a calculated one from the Alexandria database"}, "values": {"filled_shells": {"Tl 6s": {"electrons_per_atom": 1.9, "centre_eV": -4.57, "lower_mark_eV": -6.0, "upper_mark_eV": -1.1}, "Tl 6p": {"electrons_per_atom": 1.0, "centre_eV": null, "lower_mark_eV": null, "upper_mark_eV": -1.1}, "Zn 3d": {"electrons_per_atom": 10.0, "centre_eV": -6.58, "lower_mark_eV": -6.7, "upper_mark_eV": -6.3}, "Se 4p": {"electrons_per_atom": 5.1, "centre_eV": -2.08, "lower_mark_eV": -4.9, "upper_mark_eV": -0.7}}, "shares_within_0.3_eV_of_the_valence_band_top_percent": {"Se 4p": 80, "Tl 6s": 13, "Zn 3d": 2, "Tl 6p": 2, "the rest": 2}, "shares_within_0.3_eV_of_the_conduction_band_bottom_percent": {"Tl 6p": 62, "Se 4p": 8, "Tl 6s": 1, "the rest": 29}, "shares_of_the_highest_filled_state_percent": {"Se 4p": 74, "Tl 6s": 19, "Tl 6p": 3, "Zn 3d": 2, "the rest": 2}, "shares_of_the_lowest_empty_state_percent": {"Tl 6p": 60, "Se 4p": 5, "Tl 6s": 1, "the rest": 33}}, "ground_state": {"method": "r²SCAN", "program": "our DFT code", "energy_above_hull_meV_per_atom": 24, "magnetic_order": "none"}, "notes_on_the_results": {"notes": ["Part of Tl 6p lies far down, among the s bands, which pull its lower mark down to −12.5 eV, and can pull its centre too, which comes out at −3.96 eV, so neither is given as a value."]}, "run_times": {"this_property": ["Our DFT code, r²SCAN single point with density of states (10 atoms, 7×7×7 k-mesh, 14×14×14 k-mesh for the density of states): 55 s on 16 vCPUs (AMD EPYC)."]}}